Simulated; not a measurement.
{"material": "amorphous Si₀.₈Ta₀.₂O₂.₁ on InGaAs₂", "family": "amorphous insulators on silicon, germanium and other cubic channels", "design": {"channel": "InGaAs2", "host": "Si", "guest": "Ta", "share": 0.2, "nitrogen": 0}, "what": "one periodic stack of amorphous Si₀.₈Ta₀.₂O₂.₁ and InGaAs₂(001), with two interfaces", "formula": "Ga24In24Ta10As40O117Si40", "method": "A stack is periodic, with two abrupt interfaces on InGaAs₂(001), and has no native oxide, interlayer, hydrogen or fixed charge. Both of the channel's faces end in Ga and In. The insulator has just enough extra anions to take the electrons of the faces' cut bonds. The channel is an unstrained, ordered cell of eight atoms, and not a random alloy. The insulator was melted and quenched between the faces by the learned potential PET-MAD, with every mass set to 25 u, under restraints that keep the channel whole, its back bonds free of anions, the anions apart and the film unpolarised. Then r²SCAN relaxed it for up to about eight steps at one k-point, with the channel's inner planes held, and lined up the two sides by the potentials at their atoms. The insulator's edges are medians over 6 cells of the glass alone, which PET-MAD quenched and r²SCAN relaxed. They are from PBE0 with 1/ε∞ of exact exchange, in one snapshot of PET-MAD's zero-point and 300 K vibrations. The channel's edges are HSE06's at r²SCAN's lattice, with the valence edge raised as spin–orbit coupling raises r²SCAN's. The code is our DFT code, but for the channel's lattice and spin–orbit shift and the glass's ε∞, which are VASP's.", "check_against_measurements": {"summary": "This method failed its check, against internal photoemission from one group on 12 channels and photoemission from seven groups on silicon. Between channels, a change in the insulator's conduction edge over the channel's valence edge was 0.68 eV off (root mean square), where 0.5 was allowed and predicting no change gives 0.70. A change of insulator was 0.69 eV off for electrons, against 0.64, and 0.87 for holes, against 0.92. Without silica, both were about twice as far off as predicting no change. Against internal photoemission, the conduction edges of insulators other than silica lay 0.5 eV too low on silicon, on average, and 0.5 eV too high on germanium. Barriers for holes were 0.7 eV too high on average, and Al₂O₃'s and HfO₂'s on silicon 0.9 to 2.3 eV too high. Nine of the alloy channels weren't compared, SiGe among them. The channel's gap, which the barrier for electrons subtracts, is unchecked, as are the density, the permittivity and the bonds.", "properties": {}}, "caveats": ["The potential feels no long-range field, and it sets where the ions near the interface end up, and so the interface's dipole. Melting eight pairs again in r²SCAN moved their mean barriers by up to 0.7 eV, and the standard errors leave that out.", "A stack has a gap if r²SCAN gives it over 0.3 eV at its one k-point. The others are averaged in, and the mean is unsound if they are the majority.", "By our own rule, a cell is partly crystallised if its cations' strongest Bragg peak is over half a perfect crystal's. Glassy ones have 0.15 to 0.4 of it, and some lie between.", "The hybrid's gaps of these glasses can miss those of real films by about 2 eV either way. Silica's is 9.9 eV against a measured 8.9 (Afanas'ev and Stesmans, 2000)."], "this_stack": {"electron_barrier_ev": 2.499, "hole_barrier_ev": 5.225, "r2scan_gap_at_one_k_point_ev": 1.243}, "mean_of_all_stacks": {"electron_barrier_ev": 3.354, "hole_barrier_ev": 4.369, "percent_with_a_gap": 100.0}, "partly_crystallised": false, "strongest_bragg_peak_of_the_cations": 0.242, "mean_atom_of_the_channel_faces": {"bonds_to_insulator_anions": 2.125, "bonds_to_insulator_cations": 0.062, "bonds_along_the_face": 0.0, "share_with_under_four_bonds": 0.125}, "largest_force_left_ev_angstrom": 0.079, "quench_ps": 13.8, "structure_from_learned_potential": {"lattice_angstrom": [[11.782, 0.0, 0.0], [0.0, 11.782, 0.0], [0.0, 0.0, 35.414]], "sites_fractional": [["Ga", 0.0462, 0.0334, 0.4008], ["In", 0.3031, 0.2694, 0.4126], ["Ga", 0.0251, 0.5139, 0.4154], ["In", 0.3032, 0.7865, 0.4066], ["Ga", 0.4869, 0.0412, 0.435], ["In", 0.7038, 0.2317, 0.4148], ["Ga", 0.4796, 0.493, 0.4152], ["In", 0.738, 0.7614, 0.4044], ["As", 0.1257, 0.3731, 0.3772], ["As", 0.4064, 0.1285, 0.3695], ["As", 0.1254, 0.8704, 0.3704], ["As", 0.4005, 0.6305, 0.3691], ["As", 0.6143, 0.3849, 0.3729], ["As", 0.8853, 0.1396, 0.3772], ["As", 0.5962, 0.8928, 0.3743], ["As", 0.896, 0.6345, 0.3752], ["Ga", 0.0049, 0.2579, 0.3335], ["In", 0.2597, 0.0111, 0.3315], ["Ga", 0.0014, 0.7533, 0.3304], ["In", 0.2512, 0.5025, 0.3335], ["Ga", 0.5059, 0.2579, 0.33], ["In", 0.7518, 0.0017, 0.3346], ["Ga", 0.5131, 0.7579, 0.3298], ["In", 0.7573, 0.5064, 0.3333], ["As", 0.1151, 0.125, 0.2911], ["As", 0.385, 0.375, 0.2911], ["As", 0.1151, 0.625, 0.2911], ["As", 0.385, 0.875, 0.2911], ["As", 0.6151, 0.125, 0.2911], ["As", 0.885, 0.375, 0.2911], ["As", 0.6151, 0.625, 0.2911], ["As", 0.885, 0.875, 0.2911], ["Ga", 0.0, 0.0, 0.2495], ["In", 0.25, 0.25, 0.2495], ["Ga", 0.0, 0.5, 0.2495], ["In", 0.25, 0.75, 0.2495], ["Ga", 0.5, 0.0, 0.2495], ["In", 0.75, 0.25, 0.2495], ["Ga", 0.5, 0.5, 0.2495], ["In", 0.75, 0.75, 0.2495], ["As", 0.1151, 0.375, 0.2079], ["As", 0.385, 0.125, 0.2079], ["As", 0.1151, 0.875, 0.2079], ["As", 0.385, 0.625, 0.2079], ["As", 0.6151, 0.375, 0.2079], ["As", 0.885, 0.125, 0.2079], ["As", 0.6151, 0.875, 0.2079], ["As", 0.885, 0.625, 0.2079], ["Ga", 0.0, 0.25, 0.1663], ["In", 0.25, 0.0, 0.1663], ["Ga", 0.0, 0.75, 0.1663], ["In", 0.25, 0.5, 0.1663], ["Ga", 0.5, 0.25, 0.1663], ["In", 0.75, 0.0, 0.1663], ["Ga", 0.5, 0.75, 0.1663], ["In", 0.75, 0.5, 0.1663], ["As", 0.1151, 0.125, 0.1248], ["As", 0.385, 0.375, 0.1248], ["As", 0.1151, 0.625, 0.1248], ["As", 0.385, 0.875, 0.1248], ["As", 0.6151, 0.125, 0.1248], ["As", 0.885, 0.375, 0.1248], ["As", 0.6151, 0.625, 0.1248], ["As", 0.885, 0.875, 0.1248], ["Ga", 0.9871, 0.0039, 0.0823], ["In", 0.2428, 0.2544, 0.0833], ["Ga", 0.9929, 0.5025, 0.08], ["In", 0.2469, 0.751, 0.0834], ["Ga", 0.5002, 0.0002, 0.0844], ["In", 0.7547, 0.2486, 0.083], ["Ga", 0.4988, 0.5021, 0.0862], ["In", 0.7509, 0.7541, 0.0795], ["As", 0.1098, 0.3746, 0.0381], ["As", 0.3865, 0.1296, 0.0455], ["As", 0.0997, 0.8651, 0.0433], ["As", 0.3922, 0.6316, 0.0453], ["As", 0.6207, 0.389, 0.0467], ["As", 0.8912, 0.1374, 0.0392], ["As", 0.6122, 0.8893, 0.0398], ["As", 0.8755, 0.6208, 0.0342], ["Ga", 0.0169, 0.2633, 0.9855], ["In", 0.2263, 0.0153, 0.0144], ["Ga", 0.0225, 0.7217, 0.9962], ["In", 0.2821, 0.4801, 0.0095], ["Ga", 0.505, 0.2664, 0.0081], ["In", 0.7297, 0.0409, 0.0005], ["Ga", 0.4945, 0.7611, 0.9999], ["In", 0.6861, 0.5424, 0.9955], ["Ta", 0.5727, 0.9851, 0.5262], ["O", 0.078, 0.6064, 0.5763], ["Si", 0.1728, 0.6887, 0.4727], ["Si", 0.5166, 0.2449, 0.6696], ["O", 0.1416, 0.6248, 0.9824], ["Si", 0.9542, 0.5403, 0.8962], ["O", 0.677, 0.0236, 0.792], ["O", 0.2342, 0.082, 0.6767], ["O", 0.4438, 0.6849, 0.7899], ["O", 0.0849, 0.2568, 0.9342], ["O", 0.5988, 0.5856, 0.7316], ["Si", 0.3793, 0.659, 0.8314], ["Si", 0.8836, 0.4757, 0.4873], ["Ta", 0.7231, 0.2591, 0.5118], ["O", 0.3222, 0.3765, 0.7798], ["O", 0.9559, 0.4754, 0.8562], ["O", 0.7088, 0.4361, 0.6242], ["O", 0.1698, 0.6832, 0.7018], ["O", 0.7329, 0.2298, 0.7723], ["O", 0.4952, 0.3263, 0.7054], ["O", 0.4739, 0.4501, 0.9025], ["O", 0.7026, 0.9046, 0.5437], ["Si", 0.6468, 0.5041, 0.7653], ["O", 0.9875, 0.137, 0.6792], ["Si", 0.0156, 0.3784, 0.8317], ["O", 0.9821, 0.8095, 0.6947], ["Si", 0.2469, 0.4787, 0.7989], ["O", 0.8653, 0.5625, 0.5749], ["O", 0.3623, 0.1368, 0.4582], ["O", 0.017, 0.3913, 0.5676], ["O", 0.504, 0.674, 0.853], ["Si", 0.8134, 0.9136, 0.5718], ["O", 0.0164, 0.1819, 0.5343], ["O", 0.9748, 0.0411, 0.7438], ["O", 0.665, 0.3068, 0.4677], ["O", 0.9955, 0.7782, 0.9499], ["O", 0.3219, 0.5338, 0.8324], ["O", 0.4098, 0.958, 0.6978], ["O", 0.094, 0.8702, 0.5418], ["O", 0.1885, 0.1238, 0.8979], ["O", 0.8389, 0.096, 0.8848], ["O", 0.7656, 0.2984, 0.9007], ["Ta", 0.7009, 0.0531, 0.6499], ["O", 0.9822, 0.5365, 0.5123], ["O", 0.5846, 0.6821, 0.5378], ["Ta", 0.7078, 0.2855, 0.6016], ["Si", 0.5756, 0.4715, 0.6302], ["Si", 0.2344, 0.5808, 0.7242], ["O", 0.9332, 0.6722, 0.8872], ["Si", 0.9542, 0.2343, 0.6492], ["O", 0.91, 0.672, 0.6389], ["O", 0.2211, 0.9777, 0.4911], ["O", 0.2079, 0.3065, 0.67], ["Si", 0.4067, 0.8708, 0.593], ["O", 0.5349, 0.5431, 0.6653], ["Si", 0.5283, 0.1242, 0.9369], ["O", 0.1065, 0.5339, 0.6499], ["O", 0.3749, 0.837, 0.9763], ["O", 0.2688, 0.4855, 0.9499], ["O", 0.1145, 0.5942, 0.4471], ["O", 0.5858, 0.1565, 0.9784], ["O", 0.8992, 0.0026, 0.5531], ["O", 0.5508, 0.4089, 0.7723], ["O", 0.2427, 0.6742, 0.9144], ["O", 0.4655, 0.0029, 0.9393], ["O", 0.7689, 0.4422, 0.757], ["O", 0.634, 0.8084, 0.8047], ["O", 0.0095, 0.0338, 0.9314], ["O", 0.5195, 0.1835, 0.7849], ["O", 0.8493, 0.362, 0.5093], ["Ta", 0.8994, 0.9187, 0.7207], ["Si", 0.1291, 0.0956, 0.9396], ["O", 0.5206, 0.9484, 0.48], ["O", 0.7015, 0.6834, 0.6046], ["O", 0.3585, 0.9488, 0.627], ["Si", 0.9766, 0.2612, 0.5693], ["Si", 0.3536, 0.9252, 0.9421], ["O", 0.7705, 0.5574, 0.492], ["O", 0.0002, 0.0016, 0.488], ["O", 0.994, 0.3567, 0.6665], ["O", 0.9188, 0.3345, 0.8025], ["Si", 0.5241, 0.8821, 0.6981], ["O", 0.6088, 0.1339, 0.5231], ["Si", 0.9824, 0.7893, 0.9049], ["Si", 0.9333, 0.0821, 0.5178], ["O", 0.8176, 0.219, 0.642], ["O", 0.592, 0.6712, 0.9758], ["O", 0.684, 0.4105, 0.9588], ["Ta", 0.159, 0.7434, 0.5651], ["Si", 0.8379, 0.6747, 0.5999], ["Si", 0.2278, 0.2019, 0.7007], ["O", 0.0188, 0.212, 0.6095], ["O", 0.118, 0.134, 0.9856], ["O", 0.6405, 0.1399, 0.607], ["O", 0.679, 0.1927, 0.8414], ["O", 0.3458, 0.9487, 0.4278], ["O", 0.4997, 0.7488, 0.692], ["Si", 0.987, 0.5216, 0.5578], ["O", 0.4042, 0.36, 0.9834], ["Si", 0.1771, 0.5837, 0.9402], ["Ta", 0.4428, 0.2975, 0.7569], ["O", 0.698, 0.7652, 0.4624], ["Si", 0.1471, 0.2559, 0.8926], ["O", 0.1877, 0.6719, 0.5187], ["O", 0.8612, 0.4866, 0.9238], ["Si", 0.6715, 0.8998, 0.7739], ["Ta", 0.6424, 0.645, 0.4884], ["Si", 0.2675, 0.0375, 0.4529], ["Si", 0.7981, 0.3705, 0.9385], ["Si", 0.5685, 0.6899, 0.8123], ["O", 0.837, 0.25, 0.5699], ["Si", 0.9961, 0.1663, 0.7241], ["O", 0.4546, 0.9574, 0.561], ["O", 0.1614, 0.4656, 0.7144], ["O", 0.7778, 0.9624, 0.6126], ["O", 0.5319, 0.5454, 0.5939], ["O", 0.551, 0.5733, 0.4547], ["O", 0.104, 0.8201, 0.8845], ["Si", 0.2347, 0.781, 0.8859], ["Ta", 0.3753, 0.369, 0.9259], ["Si", 0.4976, 0.614, 0.7023], ["O", 0.2282, 0.5843, 0.7694], ["Ta", 0.061, 0.6891, 0.6604], ["O", 0.6558, 0.5885, 0.8013], ["Si", 0.8321, 0.3224, 0.7677], ["O", 0.893, 0.8864, 0.8936], ["O", 0.4261, 0.1513, 0.6549], ["O", 0.6465, 0.3314, 0.5549], ["O", 0.6301, 0.0838, 0.4276], ["O", 0.6267, 0.1172, 0.9062], ["Si", 0.8813, 0.005, 0.9167], ["O", 0.6285, 0.1704, 0.6797], ["O", 0.1608, 0.0931, 0.4297], ["O", 0.2545, 0.3396, 0.8894], ["O", 0.306, 0.7934, 0.5752], ["O", 0.3238, 0.874, 0.9013], ["O", 0.4359, 0.2176, 0.9261], ["O", 0.592, 0.9011, 0.7369], ["O", 0.8778, 0.3003, 0.9677], ["O", 0.598, 0.9377, 0.6628], ["O", 0.2973, 0.72, 0.4588], ["O", 0.0603, 0.2751, 0.8577], ["O", 0.1262, 0.7692, 0.6222], ["Si", 0.1185, 0.4144, 0.6742], ["O", 0.8728, 0.7895, 0.5761], ["O", 0.5048, 0.777, 0.6014], ["O", 0.2829, 0.7473, 0.8444], ["Si", 0.7291, 0.1775, 0.8839], ["O", 0.3682, 0.5755, 0.7119], ["O", 0.9125, 0.452, 0.4444], ["Si", 0.3572, 0.0336, 0.6636], ["O", 0.8236, 0.135, 0.4975], ["O", 0.3744, 0.4061, 0.436], ["Si", 0.1013, 0.9128, 0.4976], ["O", 0.7998, 0.864, 0.7574], ["O", 0.1246, 0.4298, 0.8097], ["O", 0.0895, 0.8039, 0.4706], ["O", 0.9081, 0.2656, 0.734], ["O", 0.2367, 0.9981, 0.9538], ["Si", 0.6507, 0.1568, 0.7992], ["O", 0.1243, 0.204, 0.7312], ["O", 0.0766, 0.5253, 0.9164], ["O", 0.7925, 0.9953, 0.9504], ["O", 0.808, 0.9942, 0.6883], ["O", 0.5343, 0.3343, 0.6328], ["Si", 0.5788, 0.6727, 0.5842], ["O", 0.3361, 0.2063, 0.7284]]}, "structure_after_r2scan": {"lattice_angstrom": [[11.782, 0.0, 0.0], [0.0, 11.782, 0.0], [0.0, 0.0, 35.414]], "sites_fractional": [["Ga", 0.0411, 0.0299, 0.4016], ["In", 0.2986, 0.2673, 0.415], ["Ga", 0.0194, 0.5078, 0.4162], ["In", 0.2996, 0.7826, 0.4073], ["Ga", 0.4818, 0.0366, 0.4352], ["In", 0.6983, 0.2239, 0.4147], ["Ga", 0.4746, 0.4904, 0.4155], ["In", 0.7408, 0.7585, 0.4064], ["As", 0.1222, 0.3677, 0.3784], ["As", 0.4033, 0.129, 0.3712], ["As", 0.1224, 0.8679, 0.3715], ["As", 0.3967, 0.6279, 0.3694], ["As", 0.6114, 0.3818, 0.374], ["As", 0.8824, 0.1377, 0.3776], ["As", 0.5952, 0.8852, 0.3758], ["As", 0.8961, 0.6324, 0.3759], ["Ga", 0.0032, 0.2554, 0.3332], ["In", 0.258, 0.0091, 0.3322], ["Ga", 0.0003, 0.7517, 0.3303], ["In", 0.2474, 0.4984, 0.3339], ["Ga", 0.5041, 0.2563, 0.3304], ["In", 0.749, 0.9982, 0.3348], ["Ga", 0.5109, 0.7551, 0.33], ["In", 0.755, 0.5043, 0.3338], ["As", 0.1151, 0.125, 0.2911], ["As", 0.385, 0.375, 0.2911], ["As", 0.1151, 0.625, 0.2911], ["As", 0.385, 0.875, 0.2911], ["As", 0.6151, 0.125, 0.2911], ["As", 0.885, 0.375, 0.2911], ["As", 0.6151, 0.625, 0.2911], ["As", 0.885, 0.875, 0.2911], ["Ga", 0.0, 0.0, 0.2495], ["In", 0.25, 0.25, 0.2495], ["Ga", 0.0, 0.5, 0.2495], ["In", 0.25, 0.75, 0.2495], ["Ga", 0.5, 0.0, 0.2495], ["In", 0.75, 0.25, 0.2495], ["Ga", 0.5, 0.5, 0.2495], ["In", 0.75, 0.75, 0.2495], ["As", 0.1151, 0.375, 0.2079], ["As", 0.385, 0.125, 0.2079], ["As", 0.1151, 0.875, 0.2079], ["As", 0.385, 0.625, 0.2079], ["As", 0.6151, 0.375, 0.2079], ["As", 0.885, 0.125, 0.2079], ["As", 0.6151, 0.875, 0.2079], ["As", 0.885, 0.625, 0.2079], ["Ga", 0.0, 0.25, 0.1663], ["In", 0.25, 0.0, 0.1663], ["Ga", 0.0, 0.75, 0.1663], ["In", 0.25, 0.5, 0.1663], ["Ga", 0.5, 0.25, 0.1663], ["In", 0.75, 0.0, 0.1663], ["Ga", 0.5, 0.75, 0.1663], ["In", 0.75, 0.5, 0.1663], ["As", 0.1151, 0.125, 0.1248], ["As", 0.385, 0.375, 0.1248], ["As", 0.1151, 0.625, 0.1248], ["As", 0.385, 0.875, 0.1248], ["As", 0.6151, 0.125, 0.1248], ["As", 0.885, 0.375, 0.1248], ["As", 0.6151, 0.625, 0.1248], ["As", 0.885, 0.875, 0.1248], ["Ga", 0.9891, 0.0029, 0.0826], ["In", 0.2433, 0.254, 0.0837], ["Ga", 0.993, 0.5027, 0.0803], ["In", 0.2472, 0.7505, 0.0837], ["Ga", 0.5006, 0.9998, 0.0845], ["In", 0.754, 0.2494, 0.0834], ["Ga", 0.4987, 0.5021, 0.0862], ["In", 0.7508, 0.7535, 0.0796], ["As", 0.1073, 0.372, 0.0391], ["As", 0.387, 0.1293, 0.0457], ["As", 0.0986, 0.8628, 0.0433], ["As", 0.3909, 0.6294, 0.0453], ["As", 0.621, 0.3889, 0.047], ["As", 0.8892, 0.1351, 0.0398], ["As", 0.6106, 0.8864, 0.0398], ["As", 0.8749, 0.6192, 0.0344], ["Ga", 0.0111, 0.2528, 0.9894], ["In", 0.2276, 0.0128, 0.0156], ["Ga", 0.0236, 0.72, 0.9968], ["In", 0.28, 0.476, 0.0104], ["Ga", 0.5061, 0.2653, 0.0087], ["In", 0.7287, 0.0369, 0.001], ["Ga", 0.4926, 0.7566, 0.0003], ["In", 0.6876, 0.5406, 0.9957], ["Ta", 0.5693, 0.9737, 0.5266], ["O", 0.0759, 0.5931, 0.5773], ["Si", 0.1718, 0.6767, 0.473], ["Si", 0.5148, 0.2311, 0.6717], ["O", 0.1413, 0.6205, 0.9837], ["Si", 0.9506, 0.5355, 0.8969], ["O", 0.6735, 0.01, 0.7948], ["O", 0.2323, 0.0688, 0.6785], ["O", 0.4442, 0.6702, 0.7922], ["O", 0.0924, 0.2486, 0.936], ["O", 0.5975, 0.5742, 0.7342], ["Si", 0.3789, 0.6473, 0.8338], ["Si", 0.8764, 0.4633, 0.4886], ["Ta", 0.7186, 0.2465, 0.5125], ["O", 0.3217, 0.3656, 0.782], ["O", 0.9573, 0.4709, 0.8569], ["O", 0.7063, 0.4205, 0.6272], ["O", 0.1685, 0.67, 0.703], ["O", 0.7323, 0.2157, 0.7751], ["O", 0.4957, 0.312, 0.7077], ["O", 0.4718, 0.4541, 0.9039], ["O", 0.6998, 0.8922, 0.5439], ["Si", 0.6455, 0.4911, 0.7675], ["O", 0.9881, 0.1239, 0.6812], ["Si", 0.0141, 0.3702, 0.8334], ["O", 0.981, 0.7959, 0.6969], ["Si", 0.2453, 0.4679, 0.8005], ["O", 0.8638, 0.5459, 0.5783], ["O", 0.3563, 0.1313, 0.4603], ["O", 0.0173, 0.378, 0.5685], ["O", 0.5034, 0.6607, 0.8555], ["Si", 0.8084, 0.8984, 0.5727], ["O", 0.0141, 0.1659, 0.5366], ["O", 0.9733, 0.027, 0.7457], ["O", 0.6616, 0.2977, 0.4693], ["O", 0.9987, 0.7723, 0.9496], ["O", 0.3175, 0.524, 0.8345], ["O", 0.4064, 0.9447, 0.6999], ["O", 0.0924, 0.8559, 0.5429], ["O", 0.191, 0.1176, 0.8984], ["O", 0.8396, 0.0922, 0.8862], ["O", 0.7567, 0.2923, 0.9016], ["Ta", 0.7001, 0.0381, 0.6516], ["O", 0.9736, 0.5259, 0.5141], ["O", 0.5824, 0.6684, 0.5403], ["Ta", 0.707, 0.2721, 0.6033], ["Si", 0.5733, 0.4571, 0.6326], ["Si", 0.2328, 0.5682, 0.7253], ["O", 0.9272, 0.667, 0.8879], ["Si", 0.9528, 0.2202, 0.6512], ["O", 0.9053, 0.6591, 0.6413], ["O", 0.2152, 0.9687, 0.492], ["O", 0.2048, 0.2934, 0.6716], ["Si", 0.4059, 0.8563, 0.5946], ["O", 0.5375, 0.5299, 0.668], ["Si", 0.5279, 0.1202, 0.938], ["O", 0.102, 0.5199, 0.6516], ["O", 0.3726, 0.8342, 0.9771], ["O", 0.2646, 0.479, 0.9506], ["O", 0.1129, 0.5783, 0.4496], ["O", 0.5848, 0.1524, 0.9794], ["O", 0.897, 0.9887, 0.5562], ["O", 0.5497, 0.3955, 0.7741], ["O", 0.2416, 0.6689, 0.9157], ["O", 0.4603, 0.0021, 0.9403], ["O", 0.7673, 0.4286, 0.7589], ["O", 0.633, 0.7944, 0.8071], ["O", 0.0116, 0.03, 0.9315], ["O", 0.5172, 0.17, 0.7866], ["O", 0.848, 0.3469, 0.5104], ["Ta", 0.898, 0.9048, 0.7226], ["Si", 0.1288, 0.0959, 0.9408], ["O", 0.5164, 0.9376, 0.4808], ["O", 0.6979, 0.6668, 0.6074], ["O", 0.3596, 0.9348, 0.629], ["Si", 0.976, 0.2482, 0.5709], ["Si", 0.35, 0.9226, 0.9432], ["O", 0.7606, 0.5401, 0.4944], ["O", 0.9939, 0.9859, 0.4903], ["O", 0.9908, 0.3425, 0.6691], ["O", 0.9163, 0.3238, 0.8049], ["Si", 0.5209, 0.8692, 0.701], ["O", 0.6034, 0.1235, 0.5253], ["Si", 0.981, 0.7833, 0.905], ["Si", 0.9294, 0.0672, 0.5202], ["O", 0.8167, 0.2031, 0.6443], ["O", 0.5919, 0.6685, 0.9761], ["O", 0.6837, 0.4038, 0.9608], ["Ta", 0.158, 0.7291, 0.5655], ["Si", 0.8341, 0.6598, 0.6021], ["Si", 0.2257, 0.1889, 0.7022], ["O", 0.0184, 0.2006, 0.6115], ["O", 0.1137, 0.1271, 0.9877], ["O", 0.6396, 0.1268, 0.609], ["O", 0.672, 0.1813, 0.8436], ["O", 0.3409, 0.9437, 0.4295], ["O", 0.4974, 0.7359, 0.6948], ["Si", 0.9838, 0.5081, 0.5591], ["O", 0.4035, 0.3571, 0.9839], ["Si", 0.1744, 0.579, 0.9414], ["Ta", 0.441, 0.2845, 0.7591], ["O", 0.7049, 0.7546, 0.4652], ["Si", 0.1509, 0.2495, 0.8936], ["O", 0.1881, 0.6594, 0.5194], ["O", 0.8565, 0.4803, 0.9236], ["Si", 0.6688, 0.8865, 0.7763], ["Ta", 0.6391, 0.6366, 0.4897], ["Si", 0.2619, 0.0325, 0.4541], ["Si", 0.7953, 0.364, 0.939], ["Si", 0.5684, 0.6757, 0.8149], ["O", 0.837, 0.2384, 0.5724], ["Si", 0.9951, 0.152, 0.7263], ["O", 0.4551, 0.9415, 0.5627], ["O", 0.1596, 0.4525, 0.7161], ["O", 0.77, 0.9448, 0.6138], ["O", 0.5281, 0.5306, 0.5966], ["O", 0.5481, 0.5715, 0.4548], ["O", 0.102, 0.8101, 0.8833], ["Si", 0.2334, 0.7747, 0.8869], ["Ta", 0.3763, 0.3677, 0.9265], ["Si", 0.4966, 0.601, 0.7045], ["O", 0.2277, 0.5725, 0.7706], ["Ta", 0.0579, 0.677, 0.6617], ["O", 0.6553, 0.5739, 0.8039], ["Si", 0.8307, 0.3089, 0.77], ["O", 0.8938, 0.8825, 0.8941], ["O", 0.4238, 0.1377, 0.657], ["O", 0.6462, 0.3186, 0.557], ["O", 0.6266, 0.081, 0.4336], ["O", 0.6291, 0.1031, 0.9087], ["Si", 0.8837, 0.0004, 0.9177], ["O", 0.6265, 0.1556, 0.6813], ["O", 0.1541, 0.0877, 0.4316], ["O", 0.2565, 0.335, 0.8896], ["O", 0.3037, 0.78, 0.5775], ["O", 0.3185, 0.8708, 0.9025], ["O", 0.4422, 0.2181, 0.9256], ["O", 0.5848, 0.889, 0.7404], ["O", 0.88, 0.2919, 0.9658], ["O", 0.5977, 0.9236, 0.6663], ["O", 0.295, 0.7117, 0.4593], ["O", 0.0592, 0.269, 0.86], ["O", 0.1232, 0.7558, 0.6237], ["Si", 0.1153, 0.4015, 0.676], ["O", 0.8668, 0.7738, 0.5775], ["O", 0.5017, 0.7611, 0.6043], ["O", 0.2852, 0.7393, 0.8459], ["Si", 0.7266, 0.1688, 0.8857], ["O", 0.3672, 0.5612, 0.7133], ["O", 0.9068, 0.4458, 0.4456], ["Si", 0.3551, 0.0198, 0.6654], ["O", 0.8193, 0.1208, 0.5004], ["O", 0.3736, 0.4024, 0.4383], ["Si", 0.0983, 0.8999, 0.4985], ["O", 0.7951, 0.8517, 0.7585], ["O", 0.1222, 0.4186, 0.8101], ["O", 0.0863, 0.7903, 0.4719], ["O", 0.9071, 0.2509, 0.7367], ["O", 0.2359, 0.9978, 0.9552], ["Si", 0.6478, 0.1435, 0.8014], ["O", 0.1232, 0.1908, 0.7331], ["O", 0.0717, 0.5231, 0.9181], ["O", 0.798, 0.9881, 0.952], ["O", 0.8093, 0.983, 0.6896], ["O", 0.5299, 0.3211, 0.6353], ["Si", 0.5758, 0.6577, 0.5862], ["O", 0.3343, 0.1948, 0.7298]]}, "definitions": "The barrier for holes is the channel's valence edge less the insulator's, and that for electrons is the insulator's conduction edge less the channel's. By our own rule, the glass's valence edge passes over one filled level for every 20 anions, which in oxides usually puts it 0.2 to 0.7 eV under the highest, and with nitrogen can put it further. Its conduction edge passes over up to as many empty levels that are spread over fewer than ten atoms.", "run_times": ["r²SCAN and HSE06 on the channel's crystal in our DFT code (8 atoms): 279 s on 16 vCPUs (AMD EPYC).", "melt, quench and vibrations of the glass with PET-MAD, 6 runs (124 atoms): 1,035 to 2,204 s each on 4 vCPUs (AMD EPYC, Intel Xeon).", "r²SCAN relaxation of the glass in our DFT code, 6 runs (124 atoms): 179 to 843 s each on 16 vCPUs (AMD EPYC).", "levels of the glass in our DFT code, once with HSE06 and twice with dielectric-dependent PBE0, 6 runs (124 atoms): 319 to 1,192 s each on 16 vCPUs (AMD EPYC, Intel Xeon).", "melt and quench of the insulator on the channel with PET-MAD, 10 runs (255 atoms): 562 to 2,476 s each on 16 vCPUs (AMD EPYC, Intel Xeon).", "r²SCAN relaxation of the stack in our DFT code, 10 runs (255 atoms): 266 to 487 s each on 16 vCPUs (AMD EPYC, Intel Xeon)."]}